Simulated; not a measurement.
{"material": "amorphous SiO₂/largely crystalline HfO₂ with an oxide layer of 50% Nd and 50% P", "family": "dipole layers between amorphous silica and largely crystalline hafnia", "design": {"dopant": "Nd", "codopant": "P", "share": 50}, "added_cations_1e14_per_cm2": {"Nd": 3.63, "P": 3.63}, "method": "Learned potentials made this structure. NEP89 quenched the two films, and PET-MAD relaxed them, and then, with every mass set to 25 u, melted the middle of the stack at 5000 K, held it at 3200 K for 4.5 ps, cooled it to 1400 K in 9 ps and then to 100 K, and relaxed it. r²SCAN in our DFT code at 500 eV (PAW, Γ point, dipole correction) then relaxed it for up to 12 steps, towards 0.12 eV/Å. Atoms tagged 0 stayed where the potentials put them, and those tagged 2 moved as one body. The undoped stacks' and crystalline oxides' values were calculated beforehand in our DFT code, with the same PAW files. A threshold shift is the vacuum step of a blank, which is the same stack with a layer of HfO₂, less this stack's. The learned potential is poor for open 4f shells, so it melted La in place of Nd, and only the DFT relaxation tells the two apart. There Nd is trivalent, with its 4f electrons held in the core, so their levels are left out of the gap. In trials with P alone, no chain of bonds joined the silica to the hafnia in 3 of 16 cells. The shift of such a cell is that of two separate faces with the oxide between them, and not of a bonded gate stack.", "check_against_measurements": "This method missed its check: for six elements, differences between mean shifts were 0.32 V off, where 0.25 was allowed and predicting no change gives 0.44. That supports a large change's direction, and not its size. The other quantities are unchecked. No measured shift was compared for Nd. No measured shift was compared for P.", "limits": "There is no silicon channel, gate metal or fixed charge, and the layer was put at the interface by hand. The potentials have no explicit long-range electrostatics. PET-MAD's energies favour large dipoles more than r²SCAN's do, so it probably exaggerates differences between layers. The slab's free faces can set its gap. The melt's height is fixed by an assumed volume for each oxide, which the added thickness mostly repeats.", "note": "This is one small glass. Its step scatters from glass to glass by 0.6 to 1.2 V, depending on the layer, so only the mean of many is a prediction. A state's shares are as our DFT code divides it among the atoms, and another division would give other shares.", "caution": "Some of these results are doubtful; see the notes after them.", "zero_of_the_shifts": "The blank only adds HfO₂ to HfO₂, which should shift nothing, yet its vacuum step lies 0.26 ± 0.05 V from that of the stack with no layer, for an unknown cause. So the zero of these shifts is unsure by about that much, and those from the blank were mostly more negative than the measured ones.", "threshold_shift_of_all_cells_V": {"mean": -0.519, "standard_error": 0.081, "cells": 128, "mean_from_the_stack_with_no_layer": -0.254}, "r2SCAN": {"vacuum_step_hafnia_less_silica_eV": -1.219, "slab_gap_eV": 4.297, "highest_filled_state_shares": {"Si": 0.02, "O": 0.94, "Hf": 0.0, "P": 0.0, "Nd": 0.03}, "lowest_empty_state_shares": {"Si": 0.0, "O": 0.4, "Hf": 0.6, "P": 0.0, "Nd": 0.0}, "threshold_shift_V": -0.803, "largest_force_left_eV_per_angstrom": 0.84, "dopants": {"Nd": {"effective_coordination_number": 4.5, "oxygen_bond_angstrom": 2.341, "share_of_its_oxygens_on_Si": 0.44, "share_of_its_oxygens_on_Hf": 0.25}, "P": {"effective_coordination_number": 3.87, "oxygen_bond_angstrom": 1.537, "share_of_its_oxygens_on_Si": 0.2, "share_of_its_oxygens_on_Hf": 0.33}}, "Si_O_Si_bridges": 44, "oxygens_on_one_Si": 8, "O_O_bonds": 0}, "structure_from_the_learned_potentials": {"cell_angstrom": [10.5, 10.5, 30.0], "elements": "Si O O Si O O Si O O O O O O O O O O O Si Si O Si O O O O Si Si O O Si O O Si Si O Si O Si Si O O O O Si Si O O O O O O O Si Si O O O Si Si Si O O Si O O O Si O O O Si O Hf Hf O Hf O O O Hf O O Hf O O O O O O Hf Hf Hf O O O O Hf O Hf Hf O O Hf Hf O O Hf O Hf Hf O Hf O Hf O Hf O O O O O Hf O O Hf O O O Hf O O O O O O O O O O O Hf O Hf O O P O O O O O O O Nd P O Nd P O O O O Nd O P Nd O", "tags": "110110010111001001101111011001000100010100000111100100100011011010001010111222122112212221121211222211121221122221121111221122121121211221221112111111111111111111111111", "positions_angstrom": [[2.775, 9.143, 13.299], [3.505, 6.802, 9.871], [6.627, 9.704, 5.538], [9.232, 1.941, 11.718], [7.731, 6.319, 12.394], [6.718, 4.893, 7.731], [4.509, 2.993, 8.444], [5.891, 2.9, 9.264], [7.6, 8.615, 7.829], [10.183, 1.039, 12.619], [5.246, 6.095, 11.639], [6.751, 9.612, 10.442], [5.556, 5.339, 5.394], [1.045, 4.351, 6.055], [3.645, 10.08, 10.091], [8.348, 3.036, 8.395], [1.243, 9.675, 5.668], [7.319, 4.697, 10.375], [0.997, 5.878, 11.322], [0.204, 8.68, 6.445], [3.7, 8.16, 12.36], [6.999, 0.035, 11.806], [1.422, 8.621, 13.993], [0.669, 7.114, 10.284], [4.457, 6.346, 7.514], [7.905, 1.234, 11.176], [3.765, 6.778, 11.486], [7.862, 9.688, 6.614], [9.864, 2.401, 6.358], [1.164, 4.454, 10.581], [4.021, 10.445, 8.554], [7.293, 3.114, 5.946], [2.915, 6.08, 5.421], [0.949, 2.952, 10.001], [3.371, 5.82, 8.576], [4.822, 3.277, 6.865], [7.117, 3.914, 8.975], [1.048, 9.732, 10.414], [1.555, 5.878, 6.31], [6.796, 6.066, 11.089], [3.652, 4.265, 8.994], [3.831, 10.454, 5.434], [1.917, 5.953, 7.892], [3.85, 1.557, 8.644], [6.113, 4.17, 6.393], [2.29, 0.19, 10.832], [6.987, 7.146, 9.913], [10.362, 5.831, 12.496], [5.607, 0.651, 12.382], [1.891, 1.73, 6.287], [5.171, 9.845, 7.572], [9.973, 2.547, 10.448], [8.015, 0.734, 7.103], [0.844, 2.901, 6.791], [9.012, 6.122, 13.357], [9.223, 9.119, 5.936], [2.683, 10.059, 7.718], [0.941, 3.118, 8.405], [0.206, 8.577, 9.655], [7.601, 8.582, 9.498], [2.395, 0.167, 6.232], [2.441, 6.03, 12.079], [7.785, 9.932, 13.116], [8.362, 2.306, 6.924], [4.089, 10.393, 16.904], [4.749, 7.971, 5.515], [0.517, 7.113, 6.053], [4.431, 6.442, 5.9], [9.136, 8.704, 10.012], [0.293, 8.938, 8.052], [1.957, 1.764, 10.526], [5.069, 9.499, 5.973], [0.087, 0.635, 17.174], [6.562, 1.915, 20.37], [9.237, 7.175, 19.195], [3.788, 9.023, 22.786], [4.905, 7.275, 23.075], [6.27, 0.272, 24.548], [2.419, 7.269, 20.831], [3.786, 5.528, 22.787], [4.903, 0.274, 23.073], [7.718, 7.23, 20.698], [7.733, 8.606, 18.579], [7.569, 9.017, 24.176], [3.788, 2.026, 22.785], [7.643, 3.7, 20.724], [9.038, 5.521, 22.787], [6.314, 2.018, 22.589], [8.713, 0.268, 24.598], [5.194, 5.627, 18.941], [8.794, 10.438, 18.386], [2.32, 9.022, 24.18], [1.339, 5.501, 20.47], [3.464, 3.776, 24.599], [2.605, 8.983, 19.004], [7.639, 0.122, 20.179], [8.713, 3.766, 24.597], [4.903, 3.776, 23.073], [8.718, 7.27, 24.604], [7.565, 2.017, 24.174], [3.932, 0.124, 19.165], [8.158, 2.047, 18.77], [4.994, 2.012, 19.033], [2.318, 2.024, 24.175], [3.796, 7.306, 19.39], [1.022, 3.774, 24.549], [9.04, 9.017, 22.786], [1.195, 9.098, 20.48], [5.156, 3.85, 20.882], [10.157, 7.269, 23.078], [10.153, 3.769, 23.074], [1.069, 9.012, 22.596], [7.568, 5.518, 24.176], [10.451, 7.268, 20.894], [6.561, 8.918, 20.43], [3.469, 7.276, 24.606], [1.277, 1.93, 20.558], [2.458, 3.636, 20.416], [5.396, 8.442, 15.944], [5.216, 0.225, 20.89], [6.316, 9.016, 22.592], [6.276, 7.27, 24.549], [4.01, 3.968, 19.141], [10.398, 3.671, 20.95], [6.272, 3.772, 24.547], [2.317, 5.524, 24.179], [5.118, 8.938, 19.007], [1.064, 2.018, 22.591], [10.205, 9.1, 19.074], [9.086, 3.807, 19.34], [6.316, 5.519, 22.591], [2.004, 4.829, 15.6], [1.066, 5.518, 22.593], [10.491, 0.38, 20.913], [3.378, 2.841, 14.766], [3.464, 0.275, 24.598], [9.037, 2.017, 22.783], [2.69, 5.644, 18.891], [1.026, 7.269, 24.554], [1.022, 0.274, 24.549], [10.443, 5.44, 19.056], [6.56, 5.513, 20.467], [5.148, 7.234, 20.95], [10.154, 0.268, 23.074], [6.799, 3.136, 14.296], [1.442, 2.51, 16.304], [4.037, 9.106, 16.062], [2.231, 1.358, 18.434], [3.579, 3.567, 17.148], [3.754, 9.684, 14.569], [2.556, 0.007, 12.432], [0.301, 2.654, 18.62], [2.55, 0.351, 20.703], [9.69, 7.229, 17.137], [5.207, 1.397, 14.351], [2.687, 3.528, 15.917], [7.945, 5.441, 18.862], [0.949, 6.959, 15.738], [1.014, 1.746, 17.59], [9.247, 7.336, 14.395], [8.7, 3.239, 12.616], [8.696, 4.838, 14.415], [2.956, 8.105, 16.437], [7.63, 7.872, 16.258], [8.289, 10.048, 16.469], [8.304, 3.315, 14.127], [9.657, 10.404, 14.392], [9.079, 2.322, 14.948]]}, "structure_after_r2SCAN": {"cell_angstrom": [10.5, 10.5, 30.0], "elements": "Si O O Si O O Si O O O O O O O O O O O Si Si O Si O O O O Si Si O O Si O O Si Si O Si O Si Si O O O O Si Si O O O O O O O Si Si O O O Si Si Si O O Si O O O Si O O O Si O Hf Hf O Hf O O O Hf O O Hf O O O O O O Hf Hf Hf O O O O Hf O Hf Hf O O Hf Hf O O Hf O Hf Hf O Hf O Hf O Hf O O O O O Hf O O Hf O O O Hf O O O O O O O O O O O Hf O Hf O O P O O O O O O O Nd P O Nd P O O O O Nd O P Nd O", "tags": "110110010111001001101111011001000100010100000111100100100011011010001010111222122112212221121211222211121221122221121111221122121121211221221112111111111111111111111111", "positions_angstrom": [[2.975, 9.173, 13.05], [3.502, 6.777, 9.862], [6.627, 9.704, 5.538], [9.37, 2.078, 11.864], [7.821, 6.376, 12.197], [6.718, 4.893, 7.731], [4.509, 2.993, 8.444], [5.89, 2.913, 9.268], [7.6, 8.615, 7.829], [10.346, 1.13, 12.662], [5.278, 5.997, 11.604], [6.881, 9.793, 10.321], [5.556, 5.339, 5.394], [1.045, 4.351, 6.055], [3.615, 10.074, 10.066], [8.348, 3.036, 8.395], [1.243, 9.675, 5.668], [7.363, 4.744, 10.322], [1.133, 5.906, 11.253], [0.204, 8.68, 6.445], [3.875, 8.205, 12.106], [7.17, 0.207, 11.68], [1.667, 8.534, 13.737], [0.757, 7.177, 10.3], [4.457, 6.346, 7.514], [8.141, 1.389, 11.1], [3.85, 6.752, 11.438], [7.862, 9.688, 6.614], [9.864, 2.401, 6.358], [1.472, 4.571, 10.434], [4.021, 10.445, 8.554], [7.293, 3.114, 5.946], [2.915, 6.08, 5.421], [1.007, 3.062, 10.007], [3.371, 5.82, 8.576], [4.822, 3.277, 6.865], [7.117, 3.914, 8.975], [0.993, 9.802, 10.378], [1.555, 5.878, 6.31], [6.794, 6.098, 11.002], [3.652, 4.265, 8.994], [3.831, 10.454, 5.434], [1.917, 5.953, 7.892], [3.85, 1.557, 8.644], [6.113, 4.17, 6.393], [2.267, 0.247, 10.763], [6.846, 7.248, 9.891], [10.459, 5.667, 12.37], [5.819, 0.865, 12.253], [1.891, 1.73, 6.287], [5.171, 9.845, 7.572], [10.074, 2.953, 10.7], [8.015, 0.734, 7.103], [0.844, 2.901, 6.791], [9.112, 6.161, 13.108], [9.223, 9.119, 5.936], [2.683, 10.059, 7.718], [0.941, 3.118, 8.405], [0.207, 8.592, 9.648], [7.599, 8.616, 9.48], [2.395, 0.167, 6.232], [2.507, 6.108, 12.155], [7.935, 10.044, 12.946], [8.362, 2.306, 6.924], [5.035, 9.838, 16.298], [4.749, 7.971, 5.515], [0.517, 7.113, 6.053], [4.431, 6.442, 5.9], [9.138, 8.594, 10.007], [0.293, 8.938, 8.052], [1.945, 1.809, 10.466], [5.069, 9.499, 5.973], [0.803, 0.024, 16.297], [7.385, 1.307, 19.554], [10.061, 6.526, 18.406], [4.613, 8.366, 21.954], [5.731, 6.617, 22.243], [7.096, -0.386, 23.715], [3.239, 6.602, 20.019], [4.612, 4.871, 21.955], [5.728, -0.384, 22.24], [8.541, 6.566, 19.939], [8.595, 8.023, 17.951], [8.394, 8.36, 23.344], [4.613, 1.368, 21.953], [8.472, 3.085, 19.87], [9.864, 4.863, 21.955], [7.14, 1.36, 21.757], [9.538, -0.39, 23.766], [6.023, 4.981, 18.103], [9.632, 9.852, 17.767], [3.146, 8.364, 23.348], [2.146, 4.828, 19.633], [4.289, 3.118, 23.767], [3.477, 8.334, 18.232], [8.457, -0.497, 19.507], [9.538, 3.108, 23.764], [5.728, 3.119, 22.241], [9.543, 6.612, 23.772], [8.391, 1.359, 23.341], [4.763, -0.521, 18.402], [8.92, 1.391, 18.023], [5.807, 1.376, 18.192], [3.143, 1.366, 23.343], [4.621, 6.641, 18.597], [1.847, 3.117, 23.717], [9.865, 8.36, 21.954], [2.037, 8.439, 19.657], [5.978, 3.191, 20.049], [10.982, 6.612, 22.246], [10.978, 3.111, 22.241], [1.894, 8.355, 21.764], [8.393, 4.861, 23.344], [11.286, 6.607, 20.082], [7.38, 8.265, 19.653], [4.295, 6.619, 23.774], [2.048, 1.291, 19.712], [3.272, 2.952, 19.551], [5.977, 7.979, 14.874], [6.023, -0.434, 20.07], [7.142, 8.358, 21.76], [7.101, 6.612, 23.717], [4.832, 3.323, 18.31], [11.192, 3.044, 20.09], [7.097, 3.115, 23.715], [3.143, 4.867, 23.347], [5.986, 8.246, 18.166], [1.89, 1.36, 21.759], [11.102, 8.428, 18.241], [9.866, 3.196, 18.414], [7.141, 4.862, 21.759], [2.546, 4.429, 15.164], [1.891, 4.86, 21.761], [11.262, -0.265, 20.044], [3.912, 2.642, 13.912], [4.289, -0.382, 23.765], [9.862, 1.359, 21.951], [3.526, 4.984, 18.098], [1.852, 6.611, 23.722], [1.847, -0.384, 23.716], [11.273, 4.811, 18.2], [7.39, 4.875, 19.643], [5.971, 6.581, 20.136], [10.979, -0.389, 22.242], [7.102, 3.137, 14.768], [2.13, 1.95, 15.493], [4.709, 8.678, 15.321], [2.96, 0.654, 17.557], [4.275, 2.911, 16.322], [4.096, 9.644, 14.165], [2.562, 0.044, 12.33], [1.053, 1.983, 17.808], [3.336, -0.27, 19.885], [10.314, 6.67, 16.362], [5.74, 1.255, 14.373], [3.264, 3.111, 15.18], [8.742, 4.856, 18.043], [1.563, 6.561, 15.037], [1.752, 1.111, 16.742], [9.484, 7.487, 13.912], [8.746, 3.207, 12.909], [8.683, 5.139, 14.367], [3.628, 7.67, 15.682], [8.061, 7.425, 15.816], [8.84, 9.599, 15.956], [8.539, 3.51, 14.431], [10.043, 9.905, 13.962], [9.561, 2.965, 15.342]]}, "notes_on_the_results": {"known_limit": "Where our DFT code holds a lanthanide's 4f shell in the core, it uses pslibrary's PAW files with an added f projector. That projector was set by agreement with VASP, so a repeat in VASP isn't wholly independent. "}, "run_times": ["melt and quench of 2 cells with the learned potential PET-MAD, 64 runs (168 atoms): 2,090 to 5,038 s each on 4 vCPUs (AMD EPYC, Intel Xeon).", "r²SCAN relaxation in our DFT code, 128 runs (168 atoms): 156 to 801 s each on 16 vCPUs (AMD EPYC, Intel Xeon).", "HSE06 single point in our DFT code, 4 runs (168 atoms): 459 to 855 s each on 16 vCPUs (AMD EPYC, Intel Xeon)."]}